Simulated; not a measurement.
{"formula": "CsNpF6", "space_group": "R-3", "property": "magnetic ground state among collinear orders", "method": {"name": "r²SCAN", "program": "dft", "known_error": "On compounds of Ce, Yb and the actinides in our tests, it told rightly whether a magnet has a net moment or is an antiferromagnet in 29 of 41, and gave moments to 30 of 43 that have no magnetic order."}, "notes": ["The moments are spins alone, and a site's is that within a sphere whose radius is about 0.4 of its atom's shortest bond.", "The values with spin–orbit coupling rest on a further run, with no atom moved and the spins started along c. All the others leave it out. A small change in an actinide's spin doesn't show that the coupling matters little.", "A partly filled 5f shell has several states in r²SCAN, and a calculation can end in one that is up to 0.1 eV per atom above the lowest, with another gap and another ranking of the magnetic orders.", "The moments on neptunium are the spins alone, without the orbital moment, which opposes the spin and is usually as large or larger. The real moments on neptunium, and their order, may be quite different, or they may vanish.", "r²SCAN puts the filled 5f levels of neptunium too high and the empty ones too low, so the real gap may be much wider than r²SCAN's, as it was by 1.5 to 2 eV in our tests of three dioxides.", "With spin–orbit coupling a gap in r²SCAN is usually too narrow, so it needn't be nearer the real one than the gap without."], "caution": "Some of these results are doubtful; see the notes after them.", "structure": {"cell": {"a": 8.015, "c": 8.286}, "sites": [["Cs", "3a", 0, 0, 0], ["Np", "3b", 0, 0, 0.5], ["F", "18f", 0.0465, 0.2269, 0.6486]], "relaxed_in": "r²SCAN", "starting_structure": "a calculated one, made by putting other elements into a structure from the Materials Project or the Crystallography Open Database and relaxing it with the learned potential PET-OMat"}, "values": {"magnetic_order": "ferromagnetic", "kind_of_order_is_decided_in_this_method": false, "net_moment_μB_per_formula_unit": 2.0, "magnetisation_T": 0.15, "site_moments_μB": {"Np": 1.77}, "with_spin_orbit": {"sizes_of_spin_moments_μB": {"Np": 1.65}, "net_spin_moment_μB_per_formula_unit": 1.88}, "without_it_on_the_same_k_points": {"sizes_of_spin_moments_μB": {"Np": 1.77}, "net_spin_moment_μB_per_formula_unit": 2.0}}, "ground_state": {"method": "r²SCAN", "program": "dft", "energy_above_hull_meV_per_atom": 0}, "notes_on_the_results": {"notes": ["The lowest orders that were compared lie within 1 meV per magnetic atom of each other, so in this method the crystal would order only below about 10 K, if at all, unless other pairs of spins couple more strongly.", "The magnetic order is undecided, since the lowest states are too close to rank with confidence. One of them has opposed spins and no net moment, and the values are for another.", "This is the lowest state found from 13 collinear starts. With the two compared states relaxed and with the full k-points, the best other state, in which the share of Np–Np pairs that are opposed is none at 5.31 Å, none at 5.32 Å and all at 5.54 Å, lies within 0.1 meV per Np of it.", "Parallel spins gain 332 meV per Np on leaving the crystal's symmetry, under which the electrons share a degenerate level's orbitals equally. That comes from filling some of those orbitals rather than others, together with the distortion, and mostly from the filling if the atoms hardly move.", "Spin–orbit coupling, which the search of orders leaves out, splits an f shell's levels by itself, so the real crystal may gain nothing by distorting.", "A distortion to a lower symmetry strains the crystal by up to 2.8% and shifts atoms by up to 0.04 Å, which is averaged out in the structure that is given."]}}